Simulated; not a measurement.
{"title": "SbH₃(g) → SbH₂* + H*, at the two atoms of one dimer (bare Si and bare Si) on otherwise Cl-covered Si(001)-2×1", "sort": "dissociative adsorption", "process": "epitaxy on Si from the vapour, or its doping, pretreatment or contamination", "equation": "SbH₃(g) → SbH₂* + H*", "surface": "Cl-covered Si(001)-2×1: rows of dimers, eight to a cell. Each dangling bond bears Cl, except at the reacting site. The site is the two atoms of one dimer (Si and Si), which are bare. What it costs to uncover a site isn't counted. In the equation, * marks a group on the surface.", "molecules": ["stibine"], "series": [{"series": "dissociative adsorption, as the cover of the other sites changes (reaction: SbH₃(g) → SbH₂* + H*; crystal: Si; face: (001)-2×1; at the two atoms of one dimer (bare Si and bare Si))", "what_changes": "the cover of the other sites", "here": "Cl"}, {"series": "dissociative adsorption, as the reaction changes (crystal: Si; face: (001)-2×1; cover of the other sites: Cl; at the two atoms of one dimer (bare Si and bare Si))", "what_changes": "the reaction", "here": "SbH₃(g) → SbH₂* + H*"}, {"series": "dissociative adsorption, as the crystal changes (reaction: SbH₃(g) → SbH₂* + H*; face: (001)-2×1; cover of the other sites: Cl; site: the two atoms of one dimer)", "what_changes": "the crystal", "here": "Si, at the two atoms of one dimer (bare Si and bare Si)"}], "method": {"slab": "The slab has 7 atomic layers, and was built at the bulk's r²SCAN+rVV10 lattice constants. Its lowest two layers are held, as is the underside's ending of H. The top's reconstruction and cover were chosen, and weren't tested against others. For this record DFT relaxed all but the 64 held atoms of the slab's 158 (Si₁₁₂H₃₂Cl₁₄), in a periodic cell of 15.37 by 15.37 Å at 90° (2.36 nm²) that is 25 Å high. Any DFT that went into making the slab beforehand, as for its lattice constants, was done in our DFT code, another plane-wave PAW code.", "dft": "Plane-wave PAW DFT in VASP 6.6.1, with a cutoff of 500 eV, the single k-point (0.25, 0.25), Gaussian smearing of 0.02 eV and a dipole correction. Each gas is one molecule in a box, at the same cutoff. The PAW datasets are VASP's Cl_h, H_GW, Sb_GW and Si, whose projectors are applied in real space on slabs. Structures were converged on r²SCAN+rVV10's own forces, to 0.03 eV/Å unless a doubt says otherwise, by our optimiser, in which a learned potential only chooses the next point. Each energy is then a single point from a fresh start, with its total moment held at a whole number. Where a closed shell on a slab had orbitals that polarise easily, or a narrow gap, a start with opposed moments was tried too, and a triplet if that won, if the gap was narrow or, in r²SCAN+rVV10, if one atom had filled and empty levels close together. A molecule with a small gap was tried at other total moments. Other methods began from r²SCAN+rVV10's moments, and on a slab kept an open shell's total. The lowest state is given, and that search can miss a lower one. The values in HSE06-D3(BJ), rev-vdW-DF2 and RPBE are such single points on r²SCAN+rVV10's structures, and not those methods' own minima or saddles. RPBE has no dispersion term, so can put a state that dispersion binds, as it does a large adsorbed molecule, far too high. Short launches in RPBE start each run, seed its spins, and print the charges of r²SCAN+rVV10's orbitals, which they then hold still. Their energies and forces, of which VASP can warn, aren't used.", "search": "Paths were searched with the potential PET-MAD (PET-MAD-S 1.6, learned from r²SCAN without spin), with D3(BJ) added. From 2 choices of reacting atoms it relaxed 101 poses with the bonds half made, tried to climb from 7 of them to saddles, and drove the bonds from 10 other starts, and found 11 paths, repeats included. 4 of the lowest paths were then tried in DFT. The record gives one that runs downhill from the gas if there is one, and otherwise the lowest, preferring those without side reactions. Each saddle has a negative curvature in DFT, and was followed down on both sides. A lower path, or another reaction altogether, may exist. Any barrier between the gas and the path's start wasn't searched for in DFT.", "clusters": "A value “on a cluster” is the slab's in HSE06-D3(BJ), plus the named method's less HSE06-D3(BJ)'s on H15SbSi9, which is cut from each structure around the reacting atoms, with H on its 12 cut bonds. A gas is its own cluster. Those runs are PySCF's, all-electron and scalar-relativistic (X2C), with density fitting and no counterpoise correction. The functionals are in x2c-TZVPPall with added diffuse functions, and the VV10 and rVV10 terms are evaluated on densities that were converged without them. Whatever the cluster leaves out, such as most of a molecule's binding by dispersion, stays the hybrid's. As a test of the cut, the change from r²SCAN+rVV10 to HSE06-D3(BJ) in the barrier differs by 0.00 eV between cluster and slab, or 1% of that value. In six other cases, ωB97M-V's values on a cluster lay a mean 0.07 eV (6%) from its values on the whole slab in our DFT code, mostly binding more, and 0.19 eV (25%) for one adsorption.", "zero_point_terms": "They are harmonic, from the vibrations of 10 atoms at and around the reacting bonds, with all the others held. Each is for r²SCAN+rVV10's own states, and needn't suit a method whose value is between others. DFT's are from central differences of 0.03 Å, which soften the turning of an X–H, so that a free H₂'s or HF's reads up to about 200i cm⁻¹. "}, "known_errors": ["This sort of step missed our check against measurements. Against 3 measured activation energies of hydrides' and HCl's sticking on Si(001) and Ge(001), with zero-point terms added and the lowest of our mechanisms for each, r²SCAN+rVV10 was off by 0.33 eV on average (98% of their mean size), and too low in each. On the same structures the error was 0.26 eV (77%) in HSE06-D3(BJ), 0.21 eV (62%) in rev-vdW-DF2, 0.19 eV (57%) in RPBE. An apparent activation energy of sticking is only a rough measure of the saddle's energy from the gas. These checks, and any counts of repeated searches, are from calculations in our DFT code, another code. On our DFT code's structures for 81 cases, VASP's barriers and energies differed from that code's by a mean 0.016 eV in r²SCAN+rVV10 (1.4% of their mean size), by 0.009 eV or less in HSE06-D3(BJ) and RPBE (under 1%), and by 0.031 eV in rev-vdW-DF2 (3%). In the 38 quickest of 64 cases that were repeated whole, r²SCAN+rVV10's values differed by a median 0.013 eV (1%). But three of those searches ended with another path or site, and had values up to fourfold, or 1.5 eV, apart.", "In 94 random steps of this kind, a second search with two to four times the tries found a path more than 0.1 eV lower, or one with no barrier, in 6, where barriers averaged 1.0 eV. Six slower ones hadn't ended, and neither search can find a mechanism that wasn't among its routes.", "In our DFT code, a finer k-mesh moved barriers and reaction energies by under 0.01 eV on average (under 1%), and by 0.17 eV at most.", "Energies are electronic ones, extrapolated to no smearing, with no zero-point, thermal or entropy terms and no spin–orbit coupling. They hold for this slab and coverage, and the slab's size wasn't varied for this case."], "reacting_bonds": {"site_and_mechanism": "SbH₂ goes to a surface Si atom and H to the other", "bonds_to_form": ["Sb159–Si11", "H160–Si12"], "bonds_to_break": ["Sb159–H160"]}, "outcome": "One saddle was found on the path.", "values": [{"quantity": "barrier", "definition": "The energy of the saddle less that of the path's start.", "eV": {"r²SCAN+rVV10": 0.44, "HSE06-D3(BJ)": 0.49, "rev-vdW-DF2": 0.42, "RPBE": 0.42, "ωB97M-V on a cluster": 0.72}, "agreement": "The slab's 3 methods with dispersion span 0.07 eV, or 16% of r²SCAN+rVV10's value.", "zero_point_term_to_add_eV": {"r²SCAN+rVV10": -0.07}}, {"quantity": "saddle's energy from the gas", "definition": "The energy of the saddle less that of the reactants apart. It's negative where the saddle lies below the gas's level.", "eV": {"r²SCAN+rVV10": -0.69, "HSE06-D3(BJ)": -0.89, "rev-vdW-DF2": -0.64, "RPBE": -0.01, "ωB97M-V on a cluster": -0.53}, "agreement": "The slab's 3 methods with dispersion agree on the sign, and span 0.25 eV, or 36% of r²SCAN+rVV10's value.", "zero_point_term_to_add_eV": {"r²SCAN+rVV10": 0.0}}, {"quantity": "reverse barrier", "definition": "The energy of the saddle less that of the path's end.", "eV": {"r²SCAN+rVV10": 2.15, "HSE06-D3(BJ)": 2.08, "rev-vdW-DF2": 1.98, "RPBE": 1.99, "ωB97M-V on a cluster": 2.4}, "agreement": "The slab's 3 methods with dispersion span 0.17 eV, or 8% of r²SCAN+rVV10's value.", "zero_point_term_to_add_eV": {"r²SCAN+rVV10": -0.09}}, {"quantity": "adsorption energy", "definition": "The energy of the path's start less that of the reactants apart. It's negative where the gas binds. In that state Si11–Sb159 formed already, though none of the step's bonds has parted. Only places near the reacting sites were searched.", "eV": {"r²SCAN+rVV10": -1.13, "HSE06-D3(BJ)": -1.38, "rev-vdW-DF2": -1.06, "RPBE": -0.43, "ωB97M-V on a cluster": -1.25}, "agreement": "The slab's 3 methods with dispersion agree on the sign, and span 0.32 eV, or 28% of r²SCAN+rVV10's value. RPBE, without dispersion, has the same sign as r²SCAN+rVV10.", "zero_point_term_to_add_eV": {"r²SCAN+rVV10": 0.07}}, {"quantity": "reaction energy", "definition": "The energy of the path's end less that of the reactants apart. It's negative where the step releases energy. The product is the minimum in which this path ends, and may not be the lowest.", "eV": {"r²SCAN+rVV10": -2.83, "HSE06-D3(BJ)": -2.98, "rev-vdW-DF2": -2.62, "RPBE": -1.99, "ωB97M-V on a cluster": -2.92}, "agreement": "The slab's 3 methods with dispersion agree on the sign, and span 0.36 eV, or 13% of r²SCAN+rVV10's value. RPBE, without dispersion, has the same sign as r²SCAN+rVV10.", "zero_point_term_to_add_eV": {"r²SCAN+rVV10": 0.09}}], "rate_constants": {"about": "log₁₀ of rates in s⁻¹ over one saddle at one site, by harmonic transition-state theory. Each takes its method's energies, and r²SCAN+rVV10's quantum vibrations of the atoms that the zero-point terms cover, with those under 50 cm⁻¹ raised to that. The spread is that of the methods with dispersion. It isn't the whole error, since tunnelling, other paths, anharmonic motion and the other atoms' entropy are left out. None is given where a barrier is too low for the theory, or from a molecule that the method binds by under 3kT. They haven't been checked against measurements, and aren't rates of growth or etching.", "tables": [{"of": "From the gas over the saddle. It's for a free site and an ideal gas at 1 Torr, and holds while adsorbed molecules mostly desorb again. None is given where they would mostly fill the site.", "rates": [{"celsius": 1000, "log10_per_second": {"r²SCAN+rVV10": null, "HSE06-D3(BJ)": null, "rev-vdW-DF2": null, "RPBE": 2.2, "ωB97M-V on a cluster": 4.3}}]}, {"of": "From the path's start over the saddle. The molecule can desorb instead, so this doesn't rank gases by how readily they react.", "rates": [{"celsius": 400, "log10_per_second": {"r²SCAN+rVV10": 9.9, "HSE06-D3(BJ)": 9.6, "rev-vdW-DF2": 10.1, "RPBE": 10.0, "ωB97M-V on a cluster": 7.8}, "spread_in_decades": 2.3}, {"celsius": 600, "log10_per_second": {"r²SCAN+rVV10": 10.6, "HSE06-D3(BJ)": 10.3, "rev-vdW-DF2": 10.7, "RPBE": 10.7, "ωB97M-V on a cluster": 9.0}, "spread_in_decades": 1.7}, {"celsius": 800, "log10_per_second": {"r²SCAN+rVV10": 11.0, "HSE06-D3(BJ)": 10.8, "rev-vdW-DF2": 11.1, "RPBE": 11.1, "ωB97M-V on a cluster": 9.7}, "spread_in_decades": 1.4}, {"celsius": 1000, "log10_per_second": {"r²SCAN+rVV10": 11.3, "HSE06-D3(BJ)": 11.1, "rev-vdW-DF2": 11.4, "RPBE": 11.4, "ωB97M-V on a cluster": 10.2}, "spread_in_decades": 1.2}]}, {"of": "Backwards from the path's end over the saddle.", "rates": [{"celsius": 400, "log10_per_second": {"r²SCAN+rVV10": -2.3, "HSE06-D3(BJ)": -1.8, "rev-vdW-DF2": -1.1, "RPBE": -1.1, "ωB97M-V on a cluster": -4.2}, "spread_in_decades": 3.1}, {"celsius": 600, "log10_per_second": {"r²SCAN+rVV10": 1.3, "HSE06-D3(BJ)": 1.7, "rev-vdW-DF2": 2.3, "RPBE": 2.2, "ωB97M-V on a cluster": -0.1}, "spread_in_decades": 2.4}, {"celsius": 800, "log10_per_second": {"r²SCAN+rVV10": 3.6, "HSE06-D3(BJ)": 3.9, "rev-vdW-DF2": 4.4, "RPBE": 4.3, "ωB97M-V on a cluster": 2.4}, "spread_in_decades": 2.0}, {"celsius": 1000, "log10_per_second": {"r²SCAN+rVV10": 5.2, "HSE06-D3(BJ)": 5.4, "rev-vdW-DF2": 5.8, "RPBE": 5.8, "ωB97M-V on a cluster": 4.2}, "spread_in_decades": 1.6}]}]}, "notes": ["HSE06-D3(BJ)'s exact exchange is on VASP's coarser grid (PRECFOCK = Fast). "], "states": {"about": "All of these are r²SCAN+rVV10's, unless a key names another method. An atom's number is its place in the cell, and a bonded neighbour is any atom within about 1.3 times the sum of the covalent radii, which at a saddle can be a mere contact. Energies count from the surface before the step, with any arriving gas far away. An imaginary wavenumber is from DFT's curvature along a direction that the optimiser's model gave, so its size is roughly a lower limit. Stiff vibrations are the harmonic ones above 1300 cm⁻¹, of the atoms around the reacting bonds alone. A slab's gap and edges are those of the whole thin slab at its k-points, surface states and underside included, so they aren't the material's own. Those points omit Γ, so they can overstate even the slab's gap, and serve only to compare states. Where a molecule has no bound empty level, its LUMO is a state of its box. The dipole is the whole cell's, and is positive where its positive end is on top. Bader's charges are left out where their basins were doubtful, and on a slab with covalent bonds between like atoms, where their signs can mislead. Hirshfeld's are on another scale, and are usually several times smaller. ", "in_order": [{"state": "the surface before the step", "is": "a minimum", "bonded_neighbours_Å": {"Si11": "Si12 2.30, Si27 2.38, Si23 2.38", "Si12": "Si11 2.30, Si28 2.33, Si24 2.33"}, "hirshfeld_charges_e": {"Si11": -0.05, "Si12": 0.11}, "gap_eV": {"r²SCAN+rVV10": 1.16, "HSE06-D3(BJ)": 1.56}, "band_edges_from_the_vacuum_eV": {"r²SCAN+rVV10": {"highest_filled": -6.06, "lowest_empty": -4.9}, "HSE06-D3(BJ)": {"highest_filled": -6.32, "lowest_empty": -4.76}}, "dipole_e_Å": -1.1}, {"state": "the arriving gas", "is": "a molecule of SbH₃", "lengths_Å": {"Sb159–H160": 1.72}, "stiff_vibrations_per_cm": [1964, 1965, 1966], "bonded_neighbours_Å": {"Sb159": "H161 1.72, H160 1.72, H162 1.72", "H160": "Sb159 1.72"}, "hirshfeld_charges_e": {"Sb159": 0.2, "H160": -0.07}, "homo_lumo_gap_eV": {"r²SCAN+rVV10": 6.01, "HSE06-D3(BJ)": 6.41}}, {"state": "the path's start", "is": "a minimum", "energy_eV": -1.13, "lengths_Å": {"Sb159–Si11": 2.63, "H160–Si12": 3.69, "Sb159–H160": 1.69}, "stiff_vibrations_per_cm": [2018, 2062, 2074], "bonded_neighbours_Å": {"Si11": "Si27 2.36, Si23 2.37, Si12 2.42, Sb159 2.63", "Si12": "Si24 2.39, Si28 2.39, Si11 2.42", "Sb159": "H160 1.69, H161 1.69, H162 1.70, Si11 2.63", "H160": "Sb159 1.69"}, "hirshfeld_charges_e": {"Si11": 0.03, "Si12": -0.1, "Sb159": 0.39, "H160": -0.02}, "gap_eV": {"r²SCAN+rVV10": 1.41, "HSE06-D3(BJ)": 1.8}, "dipole_e_Å": -0.59}, {"state": "the saddle", "is": "a saddle", "energy_eV": -0.69, "lengths_Å": {"Sb159–Si11": 2.6, "H160–Si12": 2.27, "Sb159–H160": 1.79}, "angles_deg": {"H160–Sb159–Si11": 83, "Sb159–H160–Si12": 111}, "imaginary_wavenumber_per_cm": 755, "stiff_vibrations_per_cm": [1516, 1895, 2044], "bonded_neighbours_Å": {"Si11": "Si23 2.34, Si27 2.34, Si12 2.42, Sb159 2.60", "Si12": "Si28 2.38, Si24 2.38, Si11 2.42", "Sb159": "H161 1.69, H162 1.71, H160 1.79, Si11 2.60", "H160": "Sb159 1.79"}, "hirshfeld_charges_e": {"Si11": 0.01, "Si12": -0.06, "Sb159": 0.33, "H160": -0.03}, "gap_eV": {"r²SCAN+rVV10": 1.41, "HSE06-D3(BJ)": 1.76}, "dipole_e_Å": -0.65}, {"state": "the path's end", "is": "a minimum", "energy_eV": -2.83, "lengths_Å": {"Sb159–Si11": 2.61, "H160–Si12": 1.49, "Sb159–H160": 3.82}, "stiff_vibrations_per_cm": [1935, 1965, 2176], "bonded_neighbours_Å": {"Si11": "Si27 2.36, Si23 2.36, Si12 2.41, Sb159 2.61", "Si12": "H160 1.49, Si28 2.35, Si24 2.36, Si11 2.41", "Sb159": "H162 1.71, H161 1.72, Si11 2.61", "H160": "Si12 1.49"}, "hirshfeld_charges_e": {"Si11": 0.01, "Si12": 0.07, "Sb159": 0.17, "H160": -0.06}, "gap_eV": {"r²SCAN+rVV10": 1.84, "HSE06-D3(BJ)": 2.29}, "dipole_e_Å": -0.93}]}, "structures": {"about": "Positions in Å of the reacting groups and the atoms that hold them, with the vacuum along +z. The slab is periodic in its plane, so two bonded atoms may be printed a cell apart. The minima and saddles are r²SCAN+rVV10's.", "the path's start": "Si11 8.66 7.70 14.82; Si12 11.03 7.68 15.28; Si23 7.80 5.77 13.77; Si24 11.42 5.86 13.80; Si27 7.81 9.61 13.73; Si28 11.42 9.51 13.80; Sb159 8.01 7.87 17.37; H160 9.06 8.95 18.13; H161 8.33 6.45 18.22; H162 6.51 8.33 18.01", "the saddle": "Si11 8.54 7.70 14.84; Si12 10.93 7.70 15.21; Si23 7.79 5.76 13.77; Si24 11.43 5.84 13.80; Si27 7.79 9.62 13.73; Si28 11.42 9.54 13.79; Sb159 8.40 7.96 17.42; H160 10.15 8.34 17.25; H161 8.54 6.40 18.08; H162 7.16 8.61 18.41", "the path's end": "Si11 8.41 7.69 15.05; Si12 10.81 7.69 14.99; Si23 7.79 5.78 13.79; Si24 11.42 5.78 13.76; Si27 7.79 9.59 13.78; Si28 11.43 9.60 13.75; Sb159 7.75 7.71 17.58; H160 11.37 7.70 16.37; H161 8.93 6.49 17.82; H162 6.54 6.52 17.32"}, "run_times": ["relaxations with the learned potential PET-MAD and D3(BJ) (158 atoms): 81 s on 8 vCPUs (AMD EPYC).", "search for the step's paths with the learned potential PET-MAD and D3(BJ) (162 atoms): 2,117 s on 16 vCPUs (AMD EPYC).", "single points of a molecule or a capped cluster in HSE06-D3(BJ), ωB97M-V, r²SCAN+rVV10, in a triple-zeta basis, in PySCF, 2 runs (4 to 21 atoms): 27 to 257 s each on 8 vCPUs (AMD EPYC).", "single points of a molecule or a capped cluster in HSE06-D3(BJ), ωB97M-V, r²SCAN+rVV10, in a triple-zeta basis, in PySCF, 3 runs (25 atoms): 295 to 440 s each on 16 vCPUs (Intel Xeon)."]}